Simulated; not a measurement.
{"formula": "CH6N6O", "space_group": "P2_1/c", "property": "band gap", "method": {"name": "HSE06, without phonons or spin–orbit coupling, but for the values that name the coupling", "program": "dft", "known_error": "In our tests on crystals of molecules or rare-gas atoms, HSE06's gap was 2 to 4.6 eV narrower than our G₀W₀'s and 3.8 narrower than one measured band gap, though 0.3 above one edge of absorption."}, "notes": ["Coordinates of k are in the reciprocal axes of the conventional cell."], "values": {"band_gap_eV": 5.33, "gap_type": "indirect", "valence_top_at": "zone-boundary point k = (0.5, 0, 0)", "conduction_bottom_at": "zone-boundary point k = (0.5, 0.5, −0.5)", "least_direct_gap_eV": 5.45, "least_direct_gap_at": "zone-boundary point k = (0.5, 0, 0)", "band_gap_with_spin_orbit_eV": 5.33}, "structure": {"cell": {"a": 10.523, "b": 6.594, "c": 6.577, "beta": 102}, "sites": [["C", "4e", 0.2014, 0.2099, 0.3234], ["H", "4e", 0.0303, 0.7381, 0.0916], ["H", "4e", 0.1151, 0.6226, 0.443], ["H", "4e", 0.1192, 0.6186, 0.9482], ["H", "4e", 0.1937, 0.7382, 0.6534], ["H", "4e", 0.4092, 0.598, 0.7224], ["H", "4e", 0.4008, 0.6252, 0.9677], ["O", "4e", 0.0976, 0.1107, 0.3091], ["N", "4e", 0.1141, 0.7501, 0.0335], ["N", "4e", 0.2193, 0.0878, 0.8324], ["N", "4e", 0.3224, 0.1281, 0.3347], ["N", "4e", 0.3506, 0.5764, 0.8264], ["N", "4e", 0.3479, 0.054, 0.8473], ["N", "4e", 0.4115, 0.2213, 0.8498]], "relaxed_in": "r²SCAN+rVV10", "starting_structure": "a measured one from the Crystallography Open Database"}, "ground_state": {"method": "r²SCAN+rVV10", "program": "dft", "energy_above_hull_meV_per_atom": 215, "band_gap_eV": 4.26, "magnetic_order": "none"}, "notes_on_the_results": {"notes": ["Spin–orbit coupling doesn't change the gap in r²SCAN on this structure, and so is taken not to change HSE06's.", "The remaining notes are on the crystal's structure and ground state.", "Its volume ends 6% smaller than in the measured structure from which it began. The calculation leaves out thermal and zero-point expansion."]}, "run_times": {"this_property": ["HSE06 single point with band energies (56 atoms, 12 k-points, bands at 7 k-points): 24 s on 16 vCPUs (AMD EPYC).", "r²SCAN single point, 2 runs (56 atoms): 7 s (24 k-points) and 16 s (90 k-points) on 16 vCPUs (AMD EPYC).", "r²SCAN single point with band energies, 2 runs (56 atoms, 24 k-points): 10 s (bands at 33 k-points) and 18 s (bands at 76 k-points) on 16 vCPUs (AMD EPYC).", "r²SCAN+SOC single point with band energies (56 atoms, 24 k-points, with a search for the band edges over many further k-points): 23 s on 16 vCPUs (AMD EPYC).", "Together these used 26 vCPU-minutes.", "Of these, the runs added for a study of the band edges with spin–orbit coupling (methods run: r²SCAN, r²SCAN+SOC) used 20 vCPU-minutes.", "A calculation may also rest on runs that weren't added for it."]}}